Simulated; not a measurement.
{"formula": "NaMg(SO4)F", "space_group": "C2/c", "property": "band gap under pressure", "method": {"name": "r²SCAN, from cells of slightly less and more volume with the shape and atoms relaxed, at 0 K", "program": "dft", "known_error": "In our tests of r²SCAN on nine mostly stiff crystals without moments, the gap's dE/d ln V was on average 1.0 eV from the measured one and its dE/dP 7 meV per GPa, though a soft crystal's error per GPa can be many times that."}, "notes": ["The remaining notes are on the crystal's structure and ground state.", "The gap in r²SCAN is typically 20 to 30% too narrow, by our tests."], "values": {"gap_slope_with_pressure_meV_per_GPa": 99.2, "gap_slope_with_log_volume_eV": -6.49, "least_direct_gap_slope_with_log_volume_eV": -6.49, "hydrostatic_bulk_modulus_GPa": 65.4}, "structure": {"cell": {"a": 6.633, "b": 8.569, "c": 7.043, "beta": 114.13}, "sites": [["Na", "4e", 0, 0.3305, 0.25], ["Mg", "4a", 0, 0, 0], ["S", "4e", 0, 0.677, 0.25], ["O", "8f", 0.0994, 0.2238, 0.638], ["O", "8f", 0.1697, 0.4252, 0.9015], ["F", "4e", 0, 0.0791, 0.25]], "relaxed_in": "r²SCAN", "starting_structure": "a calculated one from the Materials Project"}, "ground_state": {"method": "r²SCAN", "program": "dft", "energy_above_hull_meV_per_atom": 0, "band_gap_eV": 6.7, "magnetic_order": "none"}, "notes_on_the_results": {"notes": ["With 2% less and more volume (steps of 0.02 in ln V), and the shape and atoms relaxed, the pressure changes by +1.37 and −1.24 GPa, which is a bulk modulus of 65.4 GPa. Each 1% of volume changes a by 0.47%, b by 0.19% and c by 0.37%, and the angles too.", "The r²SCAN gap changes by +130 meV when squeezed and by −130 meV when stretched, so dE/d ln V is −6.49 eV and dE/dP is 99.2 meV per GPa.", "The gap stays direct, so the least direct gap has nearly the same slope."]}, "run_times": {"this_property": ["r²SCAN relaxation in a fixed cell, 7 runs (16 atoms, 245 k-points): from 11 s (2 steps) to 24 s (5 steps) on 16 vCPUs (AMD EPYC), summing to 2.0 min.", "r²SCAN single point with band energies, 3 runs (16 atoms, 48 k-points): from 12 s (bands at 55 k-points) to 13 s (bands at 51 k-points) on 4 vCPUs (AMD EPYC), summing to 37 s.", "Together these used 35 vCPU-minutes."]}}